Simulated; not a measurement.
{"formula": "Sr2Rh3PdSb4", "space_group": "P-4m2", "property": "orbital make-up of the electronic states", "method": {"name": "r²SCAN, with Löwdin's projections of the states", "program": "our DFT code", "known_error": "In our tests on 61 crystals, our DFT code and VASP agreed within 0.05 eV on a centre and 1 point on a share nine times in ten, but another choice of orbitals often changes a share by 10 to 60% of itself, and typically moves a centre by 0.1 eV, or by 0.3 for an early metal's d and 0.7 for a metal's p."}, "notes": ["Our DFT code projects the states on free atoms' orbitals, made orthogonal by Löwdin's method, and our own script averages over energy, so counts and shares are approximate.", "A shell's centre is the mean energy of the middle 80% of its filled states, over all its element's atoms, and its marks are the means around their 10% and 90% points. Its count includes its share of the bonds, so a formally empty shell has one too.", "Energies are from the Fermi level, and states are counted down to −12 eV, or −17 for Sb 5s and Sb 5p. A shell may have gaps between its marks, so its centre is a mean and needn't be a level. Weight in a distant band can pull a mark far out, and the centre too.", "Densities of states are of both spins, and are converged to about 5%, except beside narrow peaks and in dips. Those at the Fermi level are averaged over about 0.1 eV, so beside a steep edge they take in its tail.", "The rest of the states lies in shells that aren't named, such as most elements' outer s, or in no orbital, as between the atoms. Most metals' empty p shells aren't projected on, so their neighbours' counts and shares take in part of that weight.", "The empty d shell of Sr is projected on for the shares, and not for the counts.", "The d shell of Sr is wide enough to take in part of the neighbours' states, so its weight at the Fermi level can be too high.", "These states are calculated without spin–orbit coupling, which would split Sb 5p."], "structure": {"cell": {"a": 4.644, "c": 10.397}, "sites": [["Sr", "2g", 0, 0.5, 0.248], ["Rh", "1a", 0, 0, 0], ["Rh", "2g", 0, 0.5, 0.6195], ["Pd", "1b", 0.5, 0.5, 0], ["Sb", "1c", 0.5, 0.5, 0.5], ["Sb", "1d", 0, 0, 0.5], ["Sb", "2g", 0, 0.5, 0.8721]], "relaxed_in": "r²SCAN", "starting_structure": "a calculated one from the Alexandria database"}, "values": {"filled_shells": {"Rh 4d": {"electrons_per_atom": 8.6, "centre_eV": -2.49, "lower_mark_eV": -4.5, "upper_mark_eV": -0.9}, "Pd 4d": {"electrons_per_atom": 9.4, "centre_eV": -3.35, "lower_mark_eV": -4.7, "upper_mark_eV": -1.8}, "Sb 5s": {"electrons_per_atom": 1.6, "centre_eV": -10.0, "lower_mark_eV": -11.2, "upper_mark_eV": -5.3}, "Sb 5p": {"electrons_per_atom": 3.6, "centre_eV": -3.55, "lower_mark_eV": -5.4, "upper_mark_eV": -0.7}}, "states_at_the_fermi_level_per_eV_per_atom": 0.51, "mean_states_per_eV_per_atom_in_ranges_from_the_fermi_level": {"−1.5 to 0 eV": 0.64, "−0.3 to 0 eV": 0.58, "0 to 0.3 eV": 0.51, "0 to 1.5 eV": 0.4}, "shares_at_the_fermi_level_percent": {"Rh 4d": 37, "Sb 5p": 32, "Sr 4d": 15, "Pd 4d": 6, "Sb 5s": 4, "the rest": 6}, "states_at_the_fermi_level_per_eV_per_atom_of_its_element": {"Sr 4d": 0.37, "Rh 4d": 0.62, "Pd 4d": 0.32, "Sb 5s": 0.045, "Sb 5p": 0.41}}, "ground_state": {"method": "r²SCAN", "program": "our DFT code", "energy_above_hull_meV_per_atom": 10, "magnetic_order": "none"}, "notes_on_the_results": {"notes": ["Within 1.5 eV of the Fermi level the density of states, per eV and atom and averaged over about 0.1 eV, is highest (0.73) at −0.55 eV. Within 1.5 eV of the Fermi level it is lowest (0.24) at +1.25 eV."]}, "run_times": {"this_property": ["Our DFT code, r²SCAN single point with density of states, 2 runs (10 atoms, 256 k-points, 1,372-point k-mesh for the density of states): 46 to 47 s each on 16 vCPUs (AMD EPYC).", "Of these, the runs added for the analysis of the shells (methods run: r²SCAN) used 12 vCPU-minutes.", "Of these, the runs added for the analysis of the Fermi level (methods run: r²SCAN) used 13 vCPU-minutes.", "A calculation may also rest on runs that weren't added for it."]}}